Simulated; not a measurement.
{"formula": "ZrH2Cl6", "space_group": "C2/c", "property": "effective masses", "method": {"name": "r²SCAN+rVV10 without spin–orbit coupling or phonons, as the bare bands' conductivity masses, averaged over each edge's carriers at 300 K", "program": "The DFT code and BoltzTraP2 26.3.1"}, "notes": ["A carrier's mass is the harmonic mean over directions.", "The distance to the next band is the least at one k-point, among the states within 0.1 eV of the edge.", "Coordinates of k are in the reciprocal axes of the conventional cell.", "The remaining notes are on the crystal's structure and ground state.", "The gap of a halide in r²SCAN+rVV10 is typically 25 to 35% too narrow, by our tests."], "caution": "Some of these results are doubtful; see the notes after them.", "structure": {"cell": {"a": 12.425, "b": 11.044, "c": 6.143, "beta": 97.52}, "sites": [["Zr", "4e", 0, 0.113, 0.25], ["H", "8f", 0.1262, 0.4783, 0.463], ["Cl", "8f", 0.1125, 0.0711, 0.6087], ["Cl", "8f", 0.1227, 0.2471, 0.1234], ["Cl", "8f", 0.1299, 0.4108, 0.6367]], "relaxed_in": "r²SCAN+rVV10", "starting_structure": "a calculated one from the Alexandria database"}, "values": {"electron_mass_mₑ": 6.2, "electron_masses_by_direction_mₑ": {"at 17° from c": 4.6, "at 17° from the normal to the bc plane": 6.7, "along b": 8.3}, "electron_density_of_states_mass_mₑ": 9.7, "effective_density_of_conduction_states_at_300_K_per_cm3": 7.6e+20, "conduction_bottom_at": "zone-boundary point k = (0.5, 0.5, −0.5)", "distance_to_the_next_conduction_band_eV": 0.0, "hole_mass_mₑ": 3.1, "hole_masses_by_direction_mₑ": {"at 3° from a": 1.4, "along b": 5.8, "at 3° from the normal to the ab plane": 10}, "hole_density_of_states_mass_mₑ": 4.1, "effective_density_of_valence_states_at_300_K_per_cm3": 2.1e+20, "valence_top_at": "zone-boundary point k = (1, 0, 0)", "distance_to_the_next_valence_band_eV": 0.04}, "ground_state": {"method": "r²SCAN+rVV10", "program": "dft", "energy_above_hull_meV_per_atom": 8, "magnetic_order": "none"}, "notes_on_the_results": {"on_the_method": {"known_error": "We have no test on bands as narrow as its electrons' and holes', whose masses depend strongly on the functional, and whose real carriers often hop as small polarons."}}, "run_times": {"this_property": ["r²SCAN+rVV10 single point with band energies, 5 runs (18 atoms, 24 k-points): from 9 s (bands at 44 k-points) to 38 s (bands at 320 k-points) on 16 vCPUs (Intel Xeon), summing to 1.9 min.", "BoltzTraP2, band interpolation and Boltzmann transport (18 atoms, 14 bands, 551 irreducible k-points): 9 s on 4 vCPUs (Intel Xeon).", "Together these used 30 vCPU-minutes."]}}